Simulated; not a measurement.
{"material": "amorphous SiO₂/largely crystalline HfO₂ with an oxide layer of 75% Sc and 25% Ta", "family": "dipole layers between amorphous silica and largely crystalline hafnia", "design": {"dopant": "Ta", "codopant": "Sc", "share": 75}, "added_cations_1e14_per_cm2": {"Sc": 5.44, "Ta": 1.81}, "method": "Learned potentials made this structure. NEP89 quenched the two films, and PET-MAD relaxed them, and then, with every mass set to 25 u, melted the middle of the stack at 5000 K, held it at 3200 K for 4.5 ps, cooled it to 1400 K in 9 ps and then to 100 K, and relaxed it. r²SCAN at 500 eV (PAW, Γ point, dipole correction) then relaxed it for up to 12 steps, towards 0.12 eV/Å. Atoms tagged 0 stayed where the potentials put them, and those tagged 2 moved as one body. The undoped stacks' and crystalline oxides' values were calculated beforehand in the DFT code, with the same PAW files. A threshold shift is the vacuum step of a blank, which is the same stack with a layer of HfO₂, less this stack's.", "check_against_measurements": "This method missed its check: for six elements, differences between mean shifts were 0.32 V off, where 0.25 was allowed and predicting no change gives 0.44. That supports a large change's direction, and not its size. The other quantities are unchecked. Measured with Sc alone, in other stacks: −0.05 V for a whole film of its oxide, with fixed charge taken out (Adachi et al., ECS Transactions 11(4), 157, 2007).", "limits": "There is no silicon channel, gate metal or fixed charge, and the layer was put at the interface by hand. The potentials have no explicit long-range electrostatics. PET-MAD's energies favour large dipoles more than r²SCAN's do, so it probably exaggerates differences between layers. The slab's free faces can set its gap. The melt's height is fixed by an assumed volume for each oxide, which the added thickness mostly repeats.", "note": "This is one small glass. Its step scatters from glass to glass by 0.6 to 1.2 V, depending on the layer, so only the mean of many is a prediction. A state's shares are as the DFT code divides it among the atoms, and another division would give other shares.", "zero_of_the_shifts": "The blank only adds HfO₂ to HfO₂, which should shift nothing, yet its vacuum step lies 0.26 ± 0.05 V from that of the stack with no layer, for an unknown cause. So the zero of these shifts is unsure by about that much, and those from the blank were mostly more negative than the measured ones. This layer's mean shift is negative from the blank and positive from the stack with no layer, so the calculation doesn't show which way it moves a threshold.", "threshold_shift_of_all_cells_V": {"mean": -0.131, "standard_error": 0.081, "cells": 126, "mean_from_the_stack_with_no_layer": 0.129}, "r2SCAN": {"vacuum_step_hafnia_less_silica_eV": -1.42, "slab_gap_eV": 4.24, "highest_filled_state_shares": {"O": 0.95, "Si": 0.02, "Hf": 0.03, "Ta": 0.0, "Sc": 0.01}, "lowest_empty_state_shares": {"O": 0.34, "Si": 0.01, "Hf": 0.09, "Ta": 0.52, "Sc": 0.04}, "threshold_shift_V": -0.441, "largest_force_left_eV_per_angstrom": 0.095, "dopants": {"Sc": {"effective_coordination_number": 5.03, "oxygen_bond_angstrom": 2.087, "share_of_its_oxygens_on_Si": 0.38, "share_of_its_oxygens_on_Hf": 0.62}, "Ta": {"effective_coordination_number": 5.13, "oxygen_bond_angstrom": 1.956, "share_of_its_oxygens_on_Si": 0.2, "share_of_its_oxygens_on_Hf": 0.7}}, "Si_O_Si_bridges": 41, "oxygens_on_one_Si": 14, "O_O_bonds": 0}, "structure_from_the_learned_potentials": {"cell_angstrom": [10.5, 10.5, 29.0], "elements": "O O O O Si O Si O O O O O Si O O Si Si Si O Si Si O O O Si O Si O O Si O O O Si O O O O O Si Si O O Si O O O O O Si Si O O O O O O Si Si O Si O O O Si Si O O Si O O Si O Hf Hf O O O O O O O O O O O O Hf O O Hf Hf O O O Hf Hf O O Hf O Hf Hf O Hf Hf Hf Hf O O Hf O Hf O O O O O O O O O O Hf O O O O Hf Hf Hf Hf O O O O Hf O Hf O O Hf O O O O O O Ta O O O Sc Sc O O Sc Ta Sc O O Sc O O Sc O", "tags": "0100111100100001010001101111000100100000111011001000101111110001101011012121122222111221122212221112111211211122221211112111212221121222222121111111111111111111111111", "positions_angstrom": [[7.958, 3.794, 7.772], [6.178, 8.559, 10.225], [5.118, 6.359, 5.472], [9.864, 5.05, 6.221], [1.824, 7.942, 9.984], [0.846, 2.999, 9.931], [3.116, 5.057, 10.619], [5.136, 10.416, 11.725], [9.252, 0.925, 7.923], [0.346, 1.408, 5.79], [4.61, 5.348, 11.096], [6.62, 9.999, 7.786], [1.799, 3.466, 8.734], [5.679, 4.941, 7.56], [5.818, 0.955, 5.612], [7.721, 8.161, 14.166], [1.825, 1.175, 6.468], [5.688, 8.906, 11.761], [1.164, 7.209, 6.678], [4.845, 2.131, 6.163], [5.746, 4.946, 5.928], [6.347, 3.739, 9.836], [5.163, 3.013, 12.048], [1.703, 10.051, 6.473], [1.494, 2.773, 11.414], [4.44, 7.974, 12.308], [8.586, 5.184, 11.655], [6.978, 5.066, 12.076], [5.318, 7.782, 7.801], [0.31, 5.913, 7.252], [3.46, 8.271, 6.127], [2.525, 6.494, 10.09], [8.858, 8.914, 8.952], [5.643, 9.071, 8.734], [2.458, 9.022, 11.067], [2.117, 8.838, 8.552], [7.311, 4.863, 5.463], [4.976, 3.59, 5.411], [1.847, 2.175, 7.756], [2.095, 8.552, 6.953], [9.385, 7.452, 9.556], [9.264, 8.647, 13.874], [8.919, 0.92, 10.6], [9.296, 1.217, 6.293], [9.688, 5.663, 12.724], [3.197, 3.984, 9.365], [4.357, 10.012, 9.052], [9.771, 6.56, 8.278], [8.558, 6.392, 10.492], [6.4, 3.652, 8.244], [5.002, 7.804, 6.201], [8.697, 2.614, 5.717], [0.279, 7.766, 10.356], [8.28, 0.032, 5.744], [0.631, 0.053, 9.564], [8.84, 3.585, 11.271], [1.874, 7.576, 13.152], [9.543, 0.056, 9.291], [9.179, 2.059, 11.787], [3.145, 9.934, 13.595], [6.719, 10.214, 6.148], [3.318, 1.574, 5.89], [5.481, 2.404, 7.673], [0.262, 2.185, 12.27], [7.299, 1.866, 14.39], [8.514, 4.124, 6.275], [2.678, 1.629, 11.306], [6.064, 8.851, 5.524], [5.803, 4.251, 11.276], [6.822, 8.673, 12.927], [1.253, 4.799, 7.985], [2.986, 8.614, 12.656], [6.359, 2.489, 21.765], [8.977, 9.33, 19.38], [7.824, 2.487, 23.158], [7.471, 9.926, 18.22], [10.376, 4.235, 19.929], [1.106, 5.989, 21.768], [1.106, 9.494, 21.765], [1.109, 2.492, 21.775], [9.082, 9.502, 21.567], [3.87, 7.743, 23.524], [2.463, 2.273, 17.598], [2.408, 0.751, 19.681], [7.408, 5.088, 16.825], [6.676, 4.235, 23.587], [3.833, 9.504, 21.568], [3.627, 2.341, 19.435], [7.334, 3.512, 14.546], [3.868, 4.241, 23.535], [5.246, 7.738, 22.058], [7.829, 5.986, 23.157], [7.913, 4.471, 19.52], [1.431, 7.742, 23.577], [9.084, 2.49, 21.576], [5.24, 0.74, 22.057], [6.321, 4.187, 18.392], [7.522, 8.667, 15.735], [8.378, 1.603, 13.159], [10.49, 0.742, 22.06], [2.87, 7.84, 16.039], [6.172, 0.811, 17.474], [6.421, 7.892, 17.375], [6.682, 7.737, 23.583], [3.746, 6.145, 19.504], [4.323, 1.378, 12.787], [7.829, 9.491, 23.154], [3.722, 9.484, 19.381], [7.329, 2.261, 18.476], [9.9, 0.709, 19.764], [2.578, 5.989, 23.154], [6.356, 9.489, 21.768], [2.577, 2.491, 23.162], [9.116, 4.241, 23.531], [2.484, 7.796, 19.469], [1.424, 0.739, 23.586], [5.177, 6.018, 17.996], [4.972, 2.756, 17.722], [2.398, 9.634, 17.764], [10.419, 2.612, 17.916], [9.116, 0.739, 23.532], [10.171, 7.75, 19.993], [5.068, 4.228, 19.961], [9.257, 6.02, 19.42], [6.673, 0.74, 23.583], [2.562, 6.014, 17.801], [3.866, 0.742, 23.531], [1.428, 4.243, 23.589], [10.494, 7.742, 22.055], [9.09, 2.634, 19.414], [1.427, 7.739, 17.541], [10.492, 4.239, 22.063], [7.895, 7.414, 18.718], [9.083, 5.992, 21.571], [9.12, 7.743, 23.524], [3.836, 5.987, 21.571], [2.577, 9.494, 23.152], [3.833, 2.494, 21.576], [5.241, 4.236, 22.062], [0.073, 5.918, 17.917], [6.357, 5.985, 21.772], [1.288, 4.208, 17.982], [4.976, 7.787, 19.964], [2.378, 4.254, 16.137], [4.906, 4.297, 15.49], [5.848, 1.346, 13.996], [5.085, 9.305, 17.71], [7.75, 6.52, 14.277], [3.66, 2.772, 16.001], [10.272, 9.32, 17.858], [2.185, 4.252, 11.73], [5.604, 6.822, 15.677], [1.042, 0.699, 18.058], [2.636, 0.184, 9.771], [0.963, 0.101, 15.893], [3.164, 2.201, 14.331], [9.837, 9.441, 15.801], [6.697, 5.188, 15.152], [2.888, 9.928, 15.707], [4.325, 0.86, 16.288], [2.583, 4.157, 19.489], [3.774, 6.039, 16.186], [7.47, 1.181, 15.88], [0.243, 7.688, 15.784], [0.085, 7.075, 13.795], [5.026, 0.756, 19.682]]}, "structure_after_r2SCAN": {"cell_angstrom": [10.5, 10.5, 29.0], "elements": "O O O O Si O Si O O O O O Si O O Si Si Si O Si Si O O O Si O Si O O Si O O O Si O O O O O Si Si O O Si O O O O O Si Si O O O O O O Si Si O Si O O O Si Si O O Si O O Si O Hf Hf O O O O O O O O O O O O Hf O O Hf Hf O O O Hf Hf O O Hf O Hf Hf O Hf Hf Hf Hf O O Hf O Hf O O O O O O O O O O Hf O O O O Hf Hf Hf Hf O O O O Hf O Hf O O Hf O O O O O O Ta O O O Sc Sc O O Sc Ta Sc O O Sc O O Sc O", "tags": "0100111100100001010001101111000100100000111011001000101111110001101011012121122222111221122212221112111211211122221211112111212221121222222121111111111111111111111111", "positions_angstrom": [[7.958, 3.794, 7.772], [6.237, 8.535, 10.162], [5.118, 6.359, 5.472], [9.864, 5.05, 6.221], [1.815, 7.942, 9.965], [0.844, 3.024, 9.929], [3.135, 5.076, 10.586], [5.262, 10.472, 11.604], [9.252, 0.925, 7.923], [0.346, 1.408, 5.79], [4.631, 5.423, 11.044], [6.62, 9.999, 7.786], [1.799, 3.466, 8.734], [5.679, 4.941, 7.56], [5.818, 0.955, 5.612], [7.92, 8.314, 13.932], [1.825, 1.175, 6.468], [5.756, 8.95, 11.665], [1.164, 7.209, 6.678], [4.845, 2.131, 6.163], [5.746, 4.946, 5.928], [6.396, 3.812, 9.825], [5.144, 3.08, 11.935], [1.703, 10.051, 6.473], [1.526, 2.793, 11.4], [4.521, 8.017, 12.213], [8.641, 5.166, 11.574], [7.014, 5.095, 12.109], [5.318, 7.782, 7.801], [0.31, 5.913, 7.252], [3.46, 8.271, 6.127], [2.511, 6.493, 10.044], [8.858, 8.914, 8.952], [5.643, 9.071, 8.734], [2.477, 9.035, 11.004], [2.117, 8.838, 8.552], [7.311, 4.863, 5.463], [4.976, 3.59, 5.411], [1.847, 2.175, 7.756], [2.095, 8.552, 6.953], [9.377, 7.457, 9.546], [9.421, 8.842, 13.519], [8.942, 0.908, 10.543], [9.296, 1.217, 6.293], [9.851, 5.582, 12.532], [3.209, 3.988, 9.343], [4.357, 10.012, 9.052], [9.771, 6.56, 8.278], [8.519, 6.402, 10.456], [6.4, 3.652, 8.244], [5.002, 7.804, 6.201], [8.697, 2.614, 5.717], [0.27, 7.769, 10.359], [8.28, 0.032, 5.744], [0.635, 0.042, 9.517], [8.809, 3.568, 11.174], [1.979, 7.539, 13.018], [9.549, 0.034, 9.262], [9.214, 2.059, 11.69], [3.234, 9.997, 13.391], [6.719, 10.214, 6.148], [3.318, 1.574, 5.89], [5.481, 2.404, 7.673], [0.275, 2.212, 12.23], [7.391, 1.95, 14.233], [8.514, 4.124, 6.275], [2.697, 1.645, 11.221], [6.064, 8.851, 5.524], [5.819, 4.326, 11.238], [6.922, 8.758, 12.767], [1.253, 4.799, 7.985], [3.053, 8.624, 12.548], [6.6, 2.7, 21.299], [9.142, 9.512, 18.952], [8.065, 2.698, 22.692], [7.498, 10.029, 17.973], [10.61, 4.438, 19.461], [1.347, 6.2, 21.302], [1.348, 9.705, 21.299], [1.35, 2.704, 21.309], [9.323, 9.714, 21.101], [4.111, 7.954, 23.058], [2.608, 2.528, 17.209], [2.62, 0.969, 19.259], [7.565, 5.278, 16.392], [6.917, 4.446, 23.121], [4.074, 9.715, 21.103], [3.81, 2.56, 18.995], [7.525, 3.582, 14.34], [4.11, 4.452, 23.069], [5.487, 7.949, 21.592], [8.07, 6.197, 22.691], [8.134, 4.672, 19.079], [1.672, 7.953, 23.111], [9.326, 2.701, 21.11], [5.481, 0.951, 21.591], [6.543, 4.379, 17.95], [7.722, 8.83, 15.472], [8.41, 1.553, 13.018], [10.731, 0.953, 21.594], [3.028, 8.031, 15.691], [6.268, 0.96, 17.205], [6.561, 8.055, 17.048], [6.923, 7.948, 23.117], [3.956, 6.32, 19.048], [4.392, 1.405, 12.63], [8.07, 9.702, 22.688], [3.877, 9.659, 18.948], [7.491, 2.456, 18.104], [10.103, 0.918, 19.316], [2.82, 6.2, 22.688], [6.597, 9.7, 21.302], [2.818, 2.702, 22.696], [9.357, 4.452, 23.065], [2.71, 7.963, 19.076], [1.666, 0.95, 23.12], [5.362, 6.217, 17.537], [5.141, 3.007, 17.305], [2.47, 9.799, 17.428], [10.57, 2.826, 17.454], [9.357, 0.95, 23.066], [10.419, 7.956, 19.506], [5.292, 4.46, 19.514], [9.468, 6.221, 18.966], [6.914, 0.951, 23.117], [2.731, 6.193, 17.385], [4.108, 0.953, 23.065], [1.669, 4.454, 23.123], [10.735, 7.953, 21.589], [9.278, 2.839, 18.963], [1.564, 7.898, 17.15], [10.734, 4.45, 21.597], [8.109, 7.583, 18.306], [9.324, 6.203, 21.105], [9.362, 7.954, 23.058], [4.077, 6.198, 21.105], [2.819, 9.705, 22.686], [4.075, 2.705, 21.11], [5.482, 4.447, 21.596], [0.246, 6.099, 17.441], [6.598, 6.196, 21.306], [1.472, 4.404, 17.569], [5.231, 7.987, 19.481], [2.563, 4.467, 15.708], [5.061, 4.474, 15.003], [5.876, 1.536, 13.905], [5.158, 9.453, 17.24], [8.106, 6.689, 14.02], [3.823, 2.983, 15.618], [10.362, 9.586, 17.41], [2.232, 4.263, 11.71], [5.801, 6.97, 15.216], [1.164, 0.914, 17.651], [2.624, 0.198, 9.712], [1.14, 0.35, 15.547], [3.165, 2.234, 14.078], [10.024, 9.723, 15.383], [6.878, 5.343, 14.697], [3.072, 10.131, 15.466], [4.434, 1.06, 16.073], [2.792, 4.368, 19.075], [3.94, 6.236, 15.733], [7.659, 1.22, 15.66], [0.382, 7.916, 15.435], [0.111, 7.146, 13.549], [5.24, 0.964, 19.212]]}, "run_times": ["melt and quench of 2 cells with the learned potential PET-MAD, 64 runs (166 atoms): 2,144 to 5,477 s each on 4 vCPUs (AMD EPYC, Intel Xeon).", "r²SCAN relaxation, 127 runs (166 atoms): 121 to 1,001 s each on 16 vCPUs (AMD EPYC, Intel Xeon).", "HSE06 single point, 4 runs (166 atoms): 422 to 528 s each on 16 vCPUs (AMD EPYC)."]}